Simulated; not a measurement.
{"formula": "Rb2TlRhBr6", "space_group": "Fm-3m", "property": "electric field gradients and quadrupole couplings", "method": {"name": "r²SCAN+rVV10", "program": "dft", "known_error": "In our tests on 74 crystals, 83 quadrupole couplings of various elements lay typically 10% from the measured ones, and within 25% four times in five, though small ones can be far off."}, "notes": ["The gradients are for atoms at rest. Vzz is the tensor's principal value of largest size. A coupling is the size of eQVzz/h, for the isotope's tabulated quadrupole moment Q (Stone, IAEA, INDC(NDS)-0833, 2021).", "Spin–orbit coupling is left out, which can move the gradients at and beside Tl. In our tests it moved some heavy elements' by next to nothing, and Bi's in Bi₂Se₃ by over half.", "The remaining notes are on the crystal's structure and ground state.", "In our tests on compounds of Rh, Ir, Pd, Pt or Au with oxygen or a halogen, the gap in r²SCAN+rVV10 was typically 30 to 50% narrower than HSE06's, which may itself be too wide.", "With spin–orbit coupling a gap in r²SCAN+rVV10 is usually too narrow, so it needn't be nearer the real one than the gap without."], "structure": {"cell": {"a": 10.977}, "sites": [["Rb", "8c", 0.25, 0.25, 0.25], ["Tl", "4a", 0, 0, 0], ["Rh", "4b", 0.5, 0.5, 0.5], ["Br", "24e", 0.2731, 0, 0]], "relaxed_in": "r²SCAN+rVV10", "starting_structure": "a calculated one from the Alexandria database"}, "values": {"sites": {"Rb": {"Vzz_1e21_V_per_m2": 0.0}, "Tl": {"Vzz_1e21_V_per_m2": 0.0}, "Rh": {"Vzz_1e21_V_per_m2": 0.0}, "Br": {"Vzz_1e21_V_per_m2": 40.0, "asymmetry": 0.0, "Vzz_axis": "along ⟨100⟩ (towards a neighbouring Rh)", "isotope": "79Br", "quadrupole_coupling_size_MHz": 298, "highest_NQR_line_MHz": 149}}}, "ground_state": {"method": "r²SCAN+rVV10", "program": "dft", "energy_above_hull_meV_per_atom": 41, "magnetic_order": "none"}, "notes_on_the_results": {"notes": ["Among the atoms of Br, Vzz lies along 3 different directions.", "By Löwdin's projections, Br's p orbital along the axis of Vzz holds 1.55 electrons, and the two across it 1.94 each on average. These counts move charge from anions to cations, so they compare only between sites with like neighbours, and to about 0.03 electron. In our tests such counts followed large changes of a gradient, but not always those of about 10%."]}, "run_times": {"this_property": ["r²SCAN+rVV10 single point with electric field gradients (10 atoms, 5×5×5 k-mesh): 19 s on 4 vCPUs (Intel Xeon).", "r²SCAN+rVV10 single point (10 atoms, 5×5×5 k-mesh): 22 s on 4 vCPUs (Intel Xeon).", "Together these used 2.7 vCPU-minutes."]}}